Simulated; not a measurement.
{"formula": "CuGa3As2Te2", "space_group": "P-4m2", "property": "band gap", "method": {"name": "HSE06, without phonons or spin–orbit coupling, but for the values that name the coupling", "program": "dft", "known_error": "In our tests on 80 compounds of Cu or Ag, HSE06 missed the measured gap by 0.35 eV on average, and was usually too narrow."}, "notes": ["The change that spin–orbit coupling makes to the gap is from HSE06 made self-consistent with it.", "The remaining notes are on the crystal's structure and ground state.", "The ground state's two gaps alone don't show whether spin–orbit coupling has inverted the bands."], "values": {"band_gap_eV": 0.93, "gap_type": "direct", "valence_top_at": "Γ", "conduction_bottom_at": "Γ", "least_direct_gap_eV": 0.93, "band_gap_with_spin_orbit_eV": 0.76, "least_direct_gap_with_spin_orbit_eV": 0.76}, "structure": {"cell": {"a": 4.098, "c": 11.735}, "sites": [["Cu", "1a", 0, 0, 0], ["Ga", "1d", 0, 0, 0.5], ["Ga", "2f", 0.5, 0.5, 0.2653], ["As", "2g", 0, 0.5, 0.3822], ["Te", "2g", 0, 0.5, 0.8741]], "relaxed_in": "r²SCAN+rVV10", "starting_structure": "a calculated one, made by putting other elements into a structure from the Materials Project or the Crystallography Open Database and relaxing it with the learned potential PET-OMat"}, "ground_state": {"method": "r²SCAN+rVV10", "program": "dft", "energy_above_hull_meV_per_atom": 16, "band_gap_eV": 0.4, "band_gap_with_spin_orbit_eV": 0.28, "magnetic_order": "none"}, "run_times": {"this_property": ["HSE06 single point with band energies, 2 runs (8 atoms, bands at 3 k-points): 51 s (72 k-points) and 66 s (147 k-points) on 16 vCPUs (AMD EPYC).", "HSE06 single point, 2 runs (8 atoms): 52 s (72 k-points) and 67 s (147 k-points) on 16 vCPUs.", "HSE06+SOC single point (8 atoms, 72 k-points): 3.2 min on 16 vCPUs (AMD EPYC).", "HSE06+SOC single point with band energies (8 atoms, 72 k-points, bands at 3 k-points): 4.6 min on 32 vCPUs (AMD EPYC).", "Together these used 4.4 vCPU-hours."]}}